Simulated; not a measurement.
{"formula": "Eu2MgVO6", "space_group": "C2/m", "property": "Bader charges", "method": {"name": "r²SCAN, with Bader's analysis of the density", "program": "our DFT code", "known_error": "In our tests on over 100 crystals, our DFT code's and VASP's mean charges of an element differed by 0.01 e in the median, and by about 0.3 e at most, in perchlorates, where our DFT code's match a calculation with all the electrons."}, "notes": ["A Bader charge is not an oxidation state: in a salt it's usually smaller, and in an alloy it also counts how the atoms share the space.", "Our own script averages the atoms' charges, and gives any maximum of the density on a bond between two like atoms of a non-metal or metalloid to those atoms.", "Electrons between the atoms, as in an electride, count as an atom's unless the density has a maximum there.", "The remaining notes are on the crystal's structure and ground state.", "r²SCAN can make the volume of a compound of divalent Eu 5% too small. It also binds trivalent Eu too weakly, by about 0.6 eV for each Eu atom beyond its usual error, in our test against measurement.", "r²SCAN can choose the wrong magnetic order in a metal."], "caution": "The crystal's structure or ground state is in some doubt; see the notes after the results.", "values": {"mean_charges_e": {"Eu": 1.91, "Mg": 1.75, "V": 2.36, "O": -1.32}, "mean_basin_volumes_Å3": {"Eu": 15.4, "Mg": 4.3, "V": 6.0, "O": 12.1}}, "structure": {"cell": {"a": 9.371, "b": 5.417, "c": 5.494, "beta": 125.37}, "sites": [["Eu", "4i", 0.2493, 0, 0.7403], ["Mg", "2a", 0, 0, 0], ["V", "2d", 0, 0.5, 0.5], ["O", "4i", 0.2621, 0, 0.1853], ["O", "8j", 0.0424, 0.2577, 0.3042]], "relaxed_in": "r²SCAN", "starting_structure": "a guess, made by putting other elements into another crystal's structure, and relaxing or resizing it with learned potentials"}, "ground_state": {"method": "r²SCAN", "program": "our DFT code", "energy_above_hull_meV_per_atom": 39, "magnetic_order": "ferromagnetic"}, "notes_on_the_results": {"notes": ["The remaining notes are on the crystal's structure and ground state.", "The crystal's relaxation began in space group R-3 with 10 atoms in the primitive cell, and didn't keep that symmetry.", "Its Eu has a moment of about 6 μB, which marks it as trivalent, or nearly so. The real trivalent ion has no moment in its ground state, since its orbital moment, which is left out here, cancels its spin. r²SCAN also puts its one empty majority-spin 4f level at or just above the Fermi level, which closes any real gap or makes it far too narrow.", "r²SCAN puts europium's filled 4f states too high, which often closes a gap, and then makes its magnetic order unreliable. In that functional the crystal's electrons nearly fill whole bands, so the real one may well be a semiconductor."]}, "run_times": {"this_property": ["Our DFT code, r²SCAN single point with Bader charges (10 atoms, 9×9×9 k-mesh, spin-polarised): 2.6 min on 16 vCPUs (Intel Xeon)."]}}